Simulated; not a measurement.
{"formula": "Nb2Pd8Ga", "space_group": "Immm", "property": "electric field gradients and quadrupole couplings", "method": {"name": "r²SCAN", "program": "our DFT code", "known_error": "In our tests on 74 crystals, 83 quadrupole couplings of various elements lay typically 10% from the measured ones, and within 25% four times in five, though small ones can be far off."}, "notes": ["The gradients are for atoms at rest. Vzz is the tensor's principal value of largest size. A coupling is the size of eQVzz/h, for the isotope's tabulated quadrupole moment Q (Stone, IAEA, INDC(NDS)-0833, 2021). A site's number counts its element's sites in the structure's order."], "caution": "Some of these results are doubtful; see the notes after them.", "structure": {"cell": {"a": 4.528, "b": 5.677, "c": 13.367}, "sites": [["Nb", "4i", 0, 0, 0.1895], ["Pd", "4g", 0, 0.2425, 0], ["Pd", "4j", 0.5, 0, 0.3171], ["Pd", "8l", 0, 0.2641, 0.3612], ["Ga", "2c", 0.5, 0.5, 0]], "relaxed_in": "r²SCAN", "starting_structure": "a calculated one from the Alexandria database"}, "values": {"sites": {"Nb": {"Vzz_1e21_V_per_m2": -5.4, "asymmetry": 0.54, "isotope": "93Nb", "quadrupole_coupling_size_MHz": 41.8, "highest_NQR_line_MHz": 6.81}, "Pd1": {"Vzz_1e21_V_per_m2": -1.77, "asymmetry": 0.87, "isotope": "105Pd", "quadrupole_coupling_size_MHz": 28.2, "highest_NQR_line_MHz": 7.63}, "Pd2": {"Vzz_1e21_V_per_m2": 8.28, "asymmetry": 0.22, "isotope": "105Pd", "quadrupole_coupling_size_MHz": 132, "highest_NQR_line_MHz": 39.3}, "Pd3": {"Vzz_1e21_V_per_m2": 4.79, "asymmetry": 0.54, "isotope": "105Pd", "quadrupole_coupling_size_MHz": 76.5, "highest_NQR_line_MHz": 21.8}, "Ga": {"Vzz_1e21_V_per_m2": 5.32, "asymmetry": 0.86, "Vzz_axis": "along a", "isotope": "69Ga", "quadrupole_coupling_size_MHz": 22.0, "highest_NQR_line_MHz": 12.3}}}, "ground_state": {"method": "r²SCAN", "program": "our DFT code", "energy_above_hull_meV_per_atom": 85, "magnetic_order": "none"}, "notes_on_the_results": {"notes": ["By Löwdin's projections, Ga's p orbital along the axis of Vzz holds 0.81 electrons, and the two across it 0.80 each on average. These counts move charge from anions to cations, so they compare only between sites with like neighbours, and to about 0.03 electron. In our tests an imbalance of under 0.2 electron followed the gradient poorly.", "The gradient at Pd1, Pd2 and Pd3 is what is left of large parts that cancel. In our repeats of gradients over 0.3 × 10²¹ V/m² that passed our other checks, our DFT code's and VASP's sizes differed by over a quarter at 3 of 36 sites of Pd and 12 of 55 of Pt.", "At Nb, Pd1, Pd2 and Pd3, a coarser mesh of k-points may change the gradient by up to a quarter, or by 0.04 × 10²¹ V/m² where it is small.", "Where the asymmetry is near 1, Vzz's sign and axis say little."]}, "run_times": {"this_property": ["Our DFT code, r²SCAN single point with electric field gradients (11 atoms, 1,125 k-points): 35 s on 16 vCPUs (Intel Xeon).", "Our DFT code, r²SCAN single point with electric field gradients (11 atoms, 540 k-points): 51 s on 4 vCPUs (Intel Xeon).", "Our DFT code, r²SCAN single point (11 atoms, 540 k-points): 80 s on 4 vCPUs (Intel Xeon).", "Together these used 18 vCPU-minutes."]}}